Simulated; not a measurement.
{"formula": "C8H17NSSi", "space_group": "P-1", "property": "effective masses", "method": {"name": "r²SCAN+rVV10 without spin–orbit coupling or phonons, as the bare bands' conductivity masses, averaged over each edge's carriers at 300 K", "program": "The DFT code and BoltzTraP2 26.3.1"}, "notes": ["A carrier's mass is the harmonic mean over directions.", "The distance to the next band is the least at one k-point, among the states within 0.1 eV of the edge.", "A density-of-states mass gives the effective density of states at 300 K, and can lie under the conductivity mass where a band isn't parabolic.", "Values are capped at 50 mₑ. A heavier mass is only rough, and the interpolation's noise can make it far too light.", "Coordinates of k are in the reciprocal axes of the conventional cell.", "The remaining notes are on the crystal's structure and ground state.", "In a crystal of molecules, the gap in r²SCAN+rVV10 was typically 35 to 45% narrower than by G₀W₀ in our tests."], "values": {"electron_mass_mₑ": 3.3, "electron_masses_by_direction_mₑ": {"at 12° from a": 1.4, "at 14° from the normal to the ac plane": 6.2, "normal to the ab plane": "over 50"}, "electron_density_of_states_mass_mₑ": 3.9, "effective_density_of_conduction_states_at_300_K_per_cm3": 2e+20, "conduction_bottom_at": "zone-boundary point k = (0.5, 0, −0.5)", "distance_to_the_next_conduction_band_eV": 0.23, "hole_mass_mₑ": 17, "hole_masses_by_direction_mₑ": {"at 3° from b": 7.7, "at 11° from the normal to the bc plane": 20, "normal to the ab plane": "over 50"}, "hole_density_of_states_mass_mₑ": 9.4, "effective_density_of_valence_states_at_300_K_per_cm3": 7.3e+20, "valence_top_at": "zone-boundary point k = (0, 0, 0.5)", "distance_to_the_next_valence_band_eV": 0.03}, "structure": {"cell": {"a": 6.269, "b": 6.878, "c": 13.799, "alpha": 92.13, "beta": 99.26, "gamma": 112.98}, "sites": [["N", "2i", 0.1029, 0.3353, 0.1254], ["H", "2i", 0.0815, 0.7797, 0.5199], ["H", "2i", 0.1228, 0.159, 0.5633], ["H", "2i", 0.0823, 0.8892, 0.7864], ["H", "2i", 0.1564, 0.4249, 0.5589], ["H", "2i", 0.1736, 0.4115, 0.3553], ["H", "2i", 0.218, 0.2703, 0.772], ["H", "2i", 0.2064, 0.4424, 0.9199], ["H", "2i", 0.2319, 0.0989, 0.12], ["H", "2i", 0.1722, 0.963, 0.9155], ["H", "2i", 0.2516, 0.772, 0.8592], ["H", "2i", 0.3464, 0.3039, 0.0433], ["H", "2i", 0.3062, 0.158, 0.345], ["H", "2i", 0.4187, 0.5887, 0.3098], ["H", "2i", 0.4129, 0.6067, 0.4372], ["H", "2i", 0.4466, 0.3553, 0.1722], ["H", "2i", 0.489, 0.0519, 0.2981], ["H", "2i", 0.4983, 0.9139, 0.5728], ["Si", "2i", 0.1546, 0.7634, 0.3474], ["C", "2i", 0.0262, 0.2615, 0.5544], ["C", "2i", 0.063, 0.3065, 0.7716], ["C", "2i", 0.0608, 0.4031, 0.8571], ["C", "2i", 0.1337, 0.5376, 0.1244], ["C", "2i", 0.1139, 0.8309, 0.8577], ["C", "2i", 0.2924, 0.2688, 0.1143], ["C", "2i", 0.3042, 0.5753, 0.3633], ["C", "2i", 0.3834, 0.0411, 0.3551], ["S", "2i", 0.3792, 0.7295, 0.1014]], "relaxed_in": "r²SCAN+rVV10", "starting_structure": "a measured one from the Crystallography Open Database"}, "ground_state": {"method": "r²SCAN+rVV10", "program": "dft", "energy_above_hull_meV_per_atom": 181, "magnetic_order": "none"}, "notes_on_the_results": {"notes": ["Electrons, whose edge lies at the zone-boundary point k = (0.5, 0, −0.5): 1.37 mₑ at 12° from a, 6.15 at 14° from the normal to the ac plane and 150 normal to the ab plane, with a harmonic mean of 3.33. Their density-of-states mass, with all bands and valleys, is 3.93 mₑ. At the edge's own wavevector, the next band lies 0.28 eV higher. Among the states within 0.1 eV of the edge, that vertical distance falls to about 0.23 eV.", "Holes, whose edge lies at the zone-boundary point k = (0, 0, 0.5): 7.74 mₑ at 3° from b, 20.5 at 11° from the normal to the bc plane and 1500 normal to the ab plane, with a harmonic mean of 16.8. Their density-of-states mass, with all bands and valleys, is 9.45 mₑ. At the edge's own wavevector, the next band lies 0.06 eV lower. Among the states within 0.1 eV of the edge, that vertical distance falls to about 0.03 eV.", "The remaining notes are on the crystal's structure and ground state.", "Its volume ends 6% smaller than in the measured structure from which it began. The calculation leaves out thermal and zero-point expansion."], "on_the_method": {"known_error": "We have no test on crystals of molecules or on bands as narrow as its electrons' and holes', whose masses depend strongly on the functional, and whose real carriers often hop as small polarons."}}, "run_times": {"this_property": ["r²SCAN+rVV10 single point with band energies, 4 runs (56 atoms, 24 k-points): from 15 s (bands at 62 k-points) to 31 s (bands at 320 k-points) on 16 vCPUs (AMD EPYC), summing to 99 s.", "BoltzTraP2, band interpolation and Boltzmann transport (56 atoms, 4 bands, 267 irreducible k-points): 2 s on 4 vCPUs (AMD EPYC).", "Together these used 27 vCPU-minutes."]}}